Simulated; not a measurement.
{"reaction": "InMe3(OMe2) → InMe3 + Me2O", "what": "Loss of OMe2 from (dimethyl ether)trimethylindium as a neutral molecule, in the gas", "ligands": {"Me": "methyl", "OMe2": "dimethyl ether"}, "about": "Each species is calculated as one uncharged molecule in vacuum, in its lowest form found, whatever its form in a real solid, liquid or vapour. Molecules are chosen to fill series, and some have never been made.", "series": ["Loss of OMe2 from MMe3(OMe2) as a neutral molecule, in the gas", "Loss of L from InMe3L as a neutral molecule, in the gas", "Loss of OMe2 from In(OMe2)Z3 as a neutral molecule, in the gas"], "method": {"program": "The DFT code, in Gaussian basis sets, with all electrons and scalar relativity (X2C).", "structures": "Shapes, conformers and spins were searched with the learned potential OrbMol-v2. The lowest few of each spin were then relaxed in PBE0-D3(BJ), which also gave the harmonic vibrations. That used x2c-TZVPPall on C and H, and the energies' basis on other atoms.", "energies": "Single points on those structures, each with a search for lower electronic states, in x2c-TZVPPall (quadruple zeta from K on) with added diffuse functions, and with no counterpoise correction. Open shells are unrestricted, and so is a singlet where that lowers it. Each species has the spin that is lowest in ωB97M-V, which is the main method. ωB97M(2) is a double hybrid.", "CCSD(T)": "On restricted Hartree–Fock orbitals, in x2c-TZVPPall, plus MP2's change on going to x2c-QZVPPall with added diffuse functions. Hf to Hg instead have cc-pwCVTZ-PP and cc-pwCVQZ-PP, with core potentials. The valence is correlated, with any shells just under it, and the rest is frozen. It isn't extrapolated to a complete basis.", "thermal_terms": "An ideal gas at 1 bar, of rigid rotors with PBE0-D3(BJ)'s unscaled harmonic vibrations. The entropy of modes under about 100 cm⁻¹ is damped by Grimme's formula. Only one conformer counts, so entropies and free energies of floppy molecules are rough. All the methods share these terms, and the spin–orbit shift.", "charges_and_bond_orders": "Intrinsic charges and spin populations come from the DFT code's own form of intrinsic atomic orbitals, and bond orders are Wiberg–Mayer indices in similar orbitals.", "spin_orbit_coupling": "Its shift is that of self-consistent two-component PBE0, in a triple-zeta basis with spin–orbit core potentials on heavy atoms. A light degenerate radical has its first-order lowering instead, and a free F, Cl or Br atom has its hydride's shift plus that lowering (an atom's from the DFT code's built-in PBE atom)."}, "check_against_measurements": "On 25 measured binding enthalpies of neutral ligands (mostly CO on transition metals, and amines and ethers on group 13), ωB97M-V is off by a mean of 13 kJ/mol (12%), and misses the marks that were set beforehand. Its changes between like molecules are 52% off, and 23 of the 27 clear ones have the right sign. The other methods' mean errors are PBE0-D3(BJ) 14% (a miss), r²SCAN-D4 17% (a miss), ωB97M(2) 27% (a miss), CCSD(T) 9.9% on 18. CCSD(T)'s leaves out 2 cases with a free Cu atom or opposed spins, withheld by a rule made after this check showed that such values can be far off.", "check_of_the_search": "Of 139 random reactions that were searched again, with 2.5 times the effort and other random starts, 0 of 263 species and 2 of 32 saddles came out over 4 kJ/mol lower. The largest fall in a barrier was 41 kJ/mol (13%). The reaction enthalpies moved by a mean of 0.1 kJ/mol (0.04%). That leaves out 1 whose repeat hadn't ended.", "products_less_reactants": {"enthalpy_at_298_K_kJ_per_mol": {"ωB97M-V": 52.1, "PBE0-D3(BJ)": 45.4, "r²SCAN-D4": 50.8, "ωB97M(2)": 52.7, "CCSD(T)": 54.1}, "agreement": "The 5 values agree on its sign. They span 9 kJ/mol, or 17% of ωB97M-V's.", "its_parts_kJ_per_mol": {"ωB97M-V electronic energy": 58.3, "spin–orbit shift": -0.1, "PBE0-D3(BJ) zero-point energy": -5.4, "heating to 298 K": -0.7}, "PBE0-D3(BJ)_entropy_at_298_K_J_per_mol_K": 148, "ωB97M-V_Gibbs_energy_at_1_bar_kJ_per_mol": {"298 K": 8, "500 K": -23, "700 K": -53}, "D3(BJ)_dispersion's_part_of_PBE0's_value_kJ_per_mol": 15.0}, "the_broken_bond_in_PBE0-D3(BJ)": {"ligand": "OMe2", "distances_Å": {"In–O": 2.446}, "bond_order": 0.22, "relaxed_force_constant_N_per_m": 38, "ligand's_intrinsic_charge_e": 0.13, "ligand's_Bader_charge_e": 0.03, "electronic_energy_to_part_the_unrelaxed_fragments_kJ_per_mol": 56, "their_relaxation_afterwards_kJ_per_mol": {"the rest": -3, "the ligand": -1}}, "ceilings_on_the_rate": {"method": "A rough ceiling, as no path was searched: the equilibrium constant, times the rate at which the two products would rejoin if every collision of hard spheres 5 Å across did so, and at most kT/h. A barrier to rejoining, a change of spin or the need to line up makes the real rate lower, perhaps by powers of ten. It's the forward rate alone, in the high-pressure limit, so a small molecule at a reactor's pressure can be far slower, and a surface far faster. The rates aren't checked against measurements, and an error of 10 kJ/mol changes one 8-fold at 300 °C. The methods share their entropies, whose error can be tenfold too, and isn't in the spread.", "200 °C": {"log10_of_the_rate_per_s": {"ωB97M-V": 11.9, "PBE0-D3(BJ)": 12.6, "r²SCAN-D4": 12.1, "ωB97M(2)": 11.8, "CCSD(T)": 11.7}, "spread_across_methods_in_powers_of_ten": 1.0, "in_ωB97M-V": {"set_by": "the products' parting", "ΔH_kJ_per_mol": 49, "log10_of_the_prefactor_of_exp(−ΔH/RT)_per_s": 17.3}}, "300 °C": {"log10_of_the_rate_per_s": {"ωB97M-V": 12.9, "PBE0-D3(BJ)": 13.1, "r²SCAN-D4": 13.0, "ωB97M(2)": 12.8, "CCSD(T)": 12.7}, "spread_across_methods_in_powers_of_ten": 0.4, "at the cap that kT/h sets": ["PBE0-D3(BJ)"], "in_ωB97M-V": {"set_by": "the products' parting", "ΔH_kJ_per_mol": 48, "log10_of_the_prefactor_of_exp(−ΔH/RT)_per_s": 17.2}}, "400 °C": "In every method it's at the cap that kT/h sets, 10^13.1 per s, so the energies don't limit it."}, "species": [{"species": "InMe3(OMe2)", "name": "(dimethyl ether)trimethylindium", "formula": "C5H15InO", "spin": "singlet", "starts_relaxed": {"by the learned potential": 40, "by DFT, until clearly higher": 2}, "in_PBE0-D3(BJ)": {"bonds_to_the_centre": [{"ligand": "Me", "count": 3, "distances_Å": {"In–C": 2.172}, "bond_order": 0.83, "relaxed_force_constant_N_per_m": 181, "ligand's_intrinsic_charge_e": -0.36}, {"ligand": "OMe2", "count": 1, "distances_Å": {"In–O": 2.446}, "bond_order": 0.22, "relaxed_force_constant_N_per_m": 38, "ligand's_intrinsic_charge_e": 0.13}], "angles_degrees": {"C–In–C": [119, 120], "C–In–O": [94, 95]}, "centre's_charge_e": {"intrinsic": 0.96, "Bader": 1.3}, "dipole_moment_D": 3.16, "highest_filled_level_eV": -6.55, "orbital_gap_eV": 6.16, "zero_point_energy_kJ_per_mol": 491.4, "entropy_at_298_K_J_per_mol_K": 496, "strongest_harmonic_infrared_bands_[cm⁻¹,km/mol]": [[496, 95], [699, 91], [718, 104], [1202, 78], [3023, 80]], "atoms_Å": "In 0.000 0.000 0.000; C -0.112 -0.466 2.118; H -0.650 -1.404 2.270; H 0.878 -0.574 2.566; H -0.657 0.315 2.652; C 1.841 -0.415 -1.083; H 2.716 -0.127 -0.497; H 1.870 0.114 -2.038; H 1.926 -1.483 -1.294; C -1.821 0.412 -1.108; H -2.362 1.243 -0.651; H -1.618 0.657 -2.152; H -2.481 -0.458 -1.091; C 1.613 2.618 1.236; O 0.552 2.358 0.340; C 0.639 3.128 -0.841; H 1.460 1.992 2.112; H 1.608 3.671 1.533; H 2.578 2.377 0.778; H 1.562 2.904 -1.385; H -0.219 2.871 -1.460; H 0.609 4.195 -0.600"}}, {"species": "InMe3", "name": "trimethylindium (TMIn)", "formula": "C3H9In", "spin": "singlet", "starts_relaxed": {"by the learned potential": 16, "by DFT, until clearly higher": 1}, "in_PBE0-D3(BJ)": {"bonds_to_the_centre": [{"ligand": "Me", "count": 3, "distances_Å": {"In–C": 2.163}, "bond_order": 0.84, "relaxed_force_constant_N_per_m": 185, "ligand's_intrinsic_charge_e": -0.34}], "angles_degrees": {"C–In–C": [119, 120, 121]}, "centre's_charge_e": {"intrinsic": 1.01, "Bader": 1.24}, "dipole_moment_D": 0.01, "highest_filled_level_eV": -7.01, "orbital_gap_eV": 6.14, "zero_point_energy_kJ_per_mol": 276.3, "entropy_at_298_K_J_per_mol_K": 379, "strongest_harmonic_infrared_bands_[cm⁻¹,km/mol]": [[504, 98], [710, 58], [732, 129], [3048, 50], [3151, 37]], "atoms_Å": "In 0.000 0.000 0.000; C -2.082 -0.588 -0.001; H -2.201 -1.500 0.588; H -2.418 -0.807 -1.016; H -2.722 0.183 0.427; C 0.680 1.683 1.179; H -0.148 2.204 1.658; H 1.224 2.389 0.549; H 1.369 1.337 1.953; C 1.444 -1.121 -1.160; H 2.089 -1.691 -0.488; H 0.962 -1.818 -1.846; H 2.083 -0.446 -1.732"}}, {"species": "Me2O", "name": "dimethyl ether", "formula": "C2H6O", "smiles": "COC", "spin": "singlet"}], "run_times": ["search over shapes, conformers and spins, with the learned potential OrbMol-v2, 3 runs (9 to 22 atoms): 13 to 307 s each on 4 vCPUs (AMD EPYC).", "PBE0-D3(BJ) relaxations and vibrations, in the DFT code (22 atoms): 334 s on 8 vCPUs (AMD EPYC).", "single points in four functionals, with PBE0's charges and bond orders, in the DFT code (22 atoms): 187 s on 8 vCPUs (AMD EPYC).", "PBE0-D3(BJ) relaxations and vibrations, in the DFT code, 2 runs (9 to 13 atoms): 11 to 58 s each on 4 vCPUs (AMD EPYC).", "single points in four functionals, with PBE0's charges and bond orders, in the DFT code, 2 runs (9 to 13 atoms): 22 to 92 s each on 4 vCPUs (AMD EPYC).", "PBE0 single points without and with spin–orbit coupling, in the DFT code (22 atoms): 15 s on 8 vCPUs (AMD EPYC).", "CCSD(T) in a triple-zeta basis, and MP2 in a quadruple-zeta one, in the DFT code (22 atoms): 301 s on 32 vCPUs (AMD EPYC).", "PBE0 single points without and with spin–orbit coupling, in the DFT code, 2 runs (9 to 13 atoms): 4 to 5 s each on 4 vCPUs (AMD EPYC).", "CCSD(T) in a triple-zeta basis, and MP2 in a quadruple-zeta one, in the DFT code (13 atoms): 23 s on 16 vCPUs (AMD EPYC).", "CCSD(T) in a triple-zeta basis, and MP2 in a quadruple-zeta one, in the DFT code (9 atoms): 9 s on 8 vCPUs (AMD EPYC).", "PBE0-D3(BJ) single points of the two unrelaxed fragments, in the DFT code (13 atoms): 7 s on 8 vCPUs (AMD EPYC)."]}